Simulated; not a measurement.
{"formula": "Sr11Ru4O24", "space_group": "I4_1/a", "property": "band gap and magnetic moments under pressure", "method": {"name": "r²SCAN, from cells of slightly less and more volume with the shape and atoms relaxed, at 0 K", "program": "dft", "known_error": "In our tests of r²SCAN on nine mostly stiff crystals without moments, the gap's dE/d ln V was on average 1.0 eV from the measured one and its dE/dP 7 meV per GPa, though a soft crystal's error per GPa can be many times that, and those tests say nothing of a magnet's slopes."}, "notes": ["The remaining notes are on the crystal's structure and ground state.", "r²SCAN can choose the wrong magnetic order, or give one to a crystal that really has none."], "caution": "Some of these results are doubtful; see the notes after them.", "values": {"gap_slope_with_pressure_meV_per_GPa": -2.0, "gap_slope_with_log_volume_eV": 0.21, "least_direct_gap_slope_with_log_volume_eV": 0.12, "log_moment_slope_with_log_volume": 0.22, "hydrostatic_bulk_modulus_GPa": 101}, "structure": {"origin_choice": 2, "cell": {"a": 11.669, "c": 15.93}, "sites": [["Sr", "4a", 0, 0.25, 0.125], ["Sr", "8e", 0, 0.25, 0.3616], ["Sr", "16f", 0.0252, 0.0378, 0.7183], ["Sr", "16f", 0.204, 0.0124, 0.1376], ["Ru", "8c", 0, 0, 0], ["Ru", "8d", 0, 0, 0.5], ["O", "16f", 0.0135, 0.4765, 0.1181], ["O", "16f", 0.0767, 0.4225, 0.5851], ["O", "16f", 0.096, 0.1271, 0.4766], ["O", "16f", 0.1047, 0.4377, 0.4213], ["O", "16f", 0.1142, 0.1132, 0.9975], ["O", "16f", 0.1212, 0.3827, 0.9812]], "relaxed_in": "r²SCAN", "starting_structure": "a guess, made by putting other elements into another crystal's structure, and relaxing or resizing it with learned potentials"}, "ground_state": {"method": "r²SCAN", "program": "dft", "energy_above_hull_meV_per_atom": 8, "band_gap_eV": 0.17, "magnetic_order": "antiferromagnetic", "kind_of_order_is_decided_in_this_method": false}, "notes_on_the_results": {"notes": ["With 1% less and more volume (steps of 0.01 in ln V), and the shape and atoms relaxed, in the same magnetic order, the pressure changes by +1.04 and −0.98 GPa, which is a bulk modulus of 101 GPa. Each 1% of volume changes a by 0.28% and c by 0.44%.", "The r²SCAN gap changes by −2 meV when squeezed and by +2 meV when stretched, so dE/d ln V is 0.21 eV and dE/dP is −2.0 meV per GPa.", "The least direct gap changes by −1 meV when squeezed and by +1 meV when stretched, so its dE/d ln V is 0.12 eV and its dE/dP is −1.2 meV per GPa.", "The integral of the spin density's size, which is 0.17 μB per atom, changes by −0.23% when squeezed and by +0.22% when stretched, so d ln m/d ln V is 0.22.", "A slope of under 1 eV in the volume is within the method's error, so even its sign is unsure.", "The remaining notes are on the crystal's structure and ground state.", "The magnetic order is undecided, since the lowest states are too close to rank with confidence.", "Without a U, the gap in r²SCAN of a compound with moments on an open d shell can be several times too narrow.", "The ground state leaves out spin–orbit coupling, which is strong on Ru, and can change or remove the moments, and with them the order and any gap."]}, "run_times": {"this_property": ["r²SCAN relaxation in a fixed cell, 9 runs (78 atoms, 4×4×4 k-mesh, spin-polarised): from 8.7 min (3 steps) to 18 min (5 steps) on 16 vCPUs (AMD EPYC), summing to 2.1 h.", "r²SCAN single point with band energies, 3 runs (78 atoms, 4×4×4 k-mesh, spin-polarised): from 8.8 min (bands at 119 k-points) to 9.7 min (bands at 121 k-points) on 16 vCPUs (AMD EPYC), summing to 28 min.", "Together these used 40 vCPU-hours."]}}